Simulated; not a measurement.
{"formula": "CaMnZr2N4", "space_group": "Cmcm", "property": "relaxed structure and formation energy", "method": {"name": "r²SCAN", "program": "dft", "known_error": "On magnetic metals in our tests, it missed measured formation enthalpies by 0.08 eV per atom and volumes by 2% on average. Its competing phases and elements may have used any of our builds. Put on one zero, their energies agreed within 0.13 meV per atom in nine of ten, but about one magnetic run in fifty ended in another state."}, "notes": ["A learned potential took the relaxation's first steps, and DFT finished it. No distortion of lower symmetry was looked for, except any that an order of spins or orbitals brings, so the crystal may be unstable against one.", "The hull is built from a list of measured and predicted phases of these elements, in the same method. Most of those were relaxed by a learned potential and then loosely by DFT, which in a few left the potential's cell as it was.", "In our tests the cohesive energies of 22 transition metals missed by 0.4 eV per atom on average, and a compound carries its elements' errors in proportion.", "The states at the Fermi level are averaged over about 0.1 eV.", "A label such as N1 counts that element's sites, in the structure's order.", "Our list of phases has no other structure of this formula, so none was compared.", "r²SCAN can give a metal moments that are too large, or that the real one lacks, and can choose the wrong order."], "caution": "Some of these results are doubtful; see the notes after them.", "values": {"formation_energy_eV_per_atom": -1.462, "energy_above_hull_meV_per_atom": 72, "cohesive_energy_eV_per_atom": 5.94, "band_gap_eV": 0.0, "states_at_fermi_level_per_eV_per_atom": 0.12, "unenhanced_sommerfeld_coefficient_mJ_per_K2_per_mol_of_atoms": 0.29, "density_g_per_cm3": 5.39, "volume_Å3_per_atom": 12.83, "magnetic_order": "antiferromagnetic", "kind_of_order_is_decided_in_this_method": true, "net_moment_μB_per_formula_unit": 0.0, "dimensions_of_bonding": 3, "is_polar": false, "nearest_neighbours_Å": {"Mn–N": 1.95, "Zr–N": 2.12, "Ca–N": 2.45}, "neighbours": {"Ca": "8 N (2 at 2.45, 4 at 2.75 and 2 at 3.06 Å, the nearest two 83° apart) and 3 Mn (1 at 2.93 and 2 at 3.06 Å)", "Mn": "4 N (2 at 1.95 and 2 at 1.97 Å) and 4 Zr at 2.85 Å [MnN₄ tetrahedron]", "Zr": "6 N at 2.12 to 2.43 Å, 2 Mn at 2.85 Å and 5 Zr (1 at 3.13, 2 at 3.24 and 2 at 3.26 Å) [ZrN₆ octahedron, uneven bonds, angles 85 to 99°]", "N1": "4 Zr at 2.26 Å and 2 Ca at 3.06 Å", "N2": "2 Mn at 1.97 Å (112° apart), 2 Zr at 2.43 Å and 2 Ca at 2.45 Å", "N3": "1 Mn at 1.95 Å, 3 Zr (1 at 2.12 and 2 at 2.27 Å) and 2 Ca at 2.75 Å"}, "shortest_distances_of_other_pairs_Å": {"Ca–Ca": 3.26, "Mn–Mn": 3.26, "Ca–Zr": 3.73}, "lowest_mixture_of_other_formulas": [{"formula": "CaZr4N6", "space_group": "Cmcm", "share_of_atoms": 0.458, "formation_energy_eV_per_atom": -1.795, "structure_is_from": "Alexandria"}, {"formula": "CaZrN2", "space_group": "R-3m", "share_of_atoms": 0.333, "formation_energy_eV_per_atom": -1.767, "structure_is_from": "the Materials Project"}, {"formula": "Mn3N2", "space_group": "I4/mmm", "share_of_atoms": 0.208, "formation_energy_eV_per_atom": -0.585, "structure_is_from": "the Materials Project"}], "energy_above_that_mixture_meV_per_atom": 72}, "structure": {"cell": {"a": 3.261, "b": 11.048, "c": 11.399}, "sites": [["Ca", "4c", 0, 0.1014, 0.25], ["Mn", "4c", 0, 0.8363, 0.25], ["Zr", "8f", 0, 0.367, 0.0476], ["N", "4a", 0, 0, 0], ["N", "4c", 0, 0.4358, 0.25], ["N", "8f", 0, 0.2615, 0.6075]], "relaxed_in": "r²SCAN", "before_relaxation": {"source": "a calculated one from the Alexandria database", "space_group": "Cmcm", "cell": {"a": 3.236, "b": 11.127, "c": 11.196}, "sites": [["Ca", "4c", 0, 0.1085, 0.25], ["Mn", "4c", 0, 0.8419, 0.25], ["Zr", "8f", 0, 0.3669, 0.0434], ["N", "4a", 0, 0, 0], ["N", "4c", 0, 0.4226, 0.25], ["N", "8f", 0, 0.2627, 0.6181]]}}, "notes_on_the_results": {"notes": ["Through its 8 N, Ca shares faces with 2 Ca, edges with 3 Mn and 10 Zr, and corners with 2 Ca, 2 Mn and 4 Zr. Through its 4 N, Mn shares edges with 3 Ca and 4 Zr, and corners with 2 Ca, 2 Mn (Mn–N–Mn 112°) and 2 Zr. Through its 6 N, Zr shares edges with 5 Ca, 2 Mn and 5 Zr, and corners with 2 Ca, 1 Mn and 3 Zr (Zr–N–Zr 144 to 180°).", "The formation energy is relative to fcc Ca, antiferromagnetic δ-Mn (lower in r²SCAN than its usual form), ω-Zr (lower in r²SCAN than its usual form) and N₂ molecules.", "It has no gap, as the valence and conduction bands overlap, by at least 0.21 eV.", "Its bands, in r²SCAN, touch or overlap only slightly, and that functional can close a real gap."]}, "run_times": {"relaxation_and_ground_state": ["The learned potential PET-OMat, first guess at the structure, which DFT may not use (16 atoms): 14 s on 4 vCPUs (AMD EPYC).", "r²SCAN single point (16 atoms, 48 k-points, spin-polarised): 17 s on 4 vCPUs (Intel Xeon).", "r²SCAN single point, 16 runs (spin-polarised): from 9 s (16 atoms, 225 k-points, light settings) to 1.8 min (32 atoms, 320 k-points) on 16 vCPUs, summing to 10 min.", "r²SCAN relaxation, 5 runs (spin-polarised): from 25 s (16 atoms, 192 k-points, 8 steps) to 1.8 min (32 atoms, 96 k-points, 7 steps) on 16 vCPUs, summing to 4.0 min.", "r²SCAN single point with band energies, 2 runs (32 atoms, 320 k-points, spin-polarised): 85 s (bands at 52 k-points) and 3.4 min (bands at 319 k-points) on 16 vCPUs (AMD EPYC).", "Together these used 5.1 vCPU-hours."]}}